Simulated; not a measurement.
{"formula": "La2PtIn", "space_group": "Cmcm", "property": "plasma frequency and Fermi velocity", "method": {"name": "r²SCAN", "program": "Our DFT code and BoltzTraP2 26.3.1", "known_error": "In our tests on 28 metals, its plasma frequencies missed the measured ones by 13% in the median and were mostly too high, most of all in the magnets Fe and FeSn, at 1.7 and 2.6 times the measured."}, "notes": ["BoltzTraP2 interpolated the bands from 1122 irreducible k-points. The sums over the Fermi surface are at 300 K, without spin–orbit coupling. The plasma frequency is Drude's, unscreened. All electrons are taken to have one mean free path λ, which isn't calculated. Correlations that make electrons heavier are left out."], "structure": {"cell": {"a": 4.082, "b": 15.395, "c": 7.512}, "sites": [["La", "8f", 0, 0.1381, 0.0057], ["Pt", "4c", 0, 0.3023, 0.25], ["In", "4c", 0, 0.4972, 0.25]], "relaxed_in": "r²SCAN", "starting_structure": "a calculated one from the Alexandria database"}, "values": {"plasma_frequency_eV": 3.19, "rms_fermi_velocity_1e5_m_per_s": 3.77, "resistivity_times_mean_free_path_1e-16_ohm_m2": 20.3, "lowest_plasma_frequency_eV": 2.53, "highest_plasma_frequency_eV": 3.55, "resistivity_times_mean_free_path_along_best_axis_1e-16_ohm_m2": 16.5, "resistivity_times_mean_free_path_along_worst_axis_1e-16_ohm_m2": 25.5}, "ground_state": {"method": "r²SCAN", "program": "our DFT code", "energy_above_hull_meV_per_atom": 47, "magnetic_order": "none"}, "repeats": [{"of": "a sum over the Fermi surface", "report": ["Fermi surface at 300 K, on the structure that our DFT code relaxed, by BoltzTraP2 on VASP's bands in r²SCAN without spin–orbit coupling.", "The plasma frequency is 3.55 eV along a, 3.38 along c and 2.54 along b, with a root mean square of 3.19. The root-mean-square velocity is 3.77 × 10⁵ m/s. On its own k-mesh and at 300 K, this sum has 0.80 states per eV and atom at the Fermi level.", "With one mean free path for all electrons, the resistivity times that path is 16.5 × 10⁻¹⁶ Ω m² along a, 20.9 along c and 25.5 along b, with a harmonic mean of 20.3.", "Each run chooses its own uniform k-mesh, which here has 7,260 points, so part of any difference from another run may be the mesh's."], "run_times": {"this_calculation": ["BoltzTraP2, band interpolation and Boltzmann transport, 4 runs (8 atoms, 6 bands): from 3 s (66 irreducible k-points) to 9 s (1,122 irreducible k-points) on 4 vCPUs, summing to 21 s."]}}], "notes_on_the_results": {"notes": ["The plasma frequency is 3.55 eV along a, 3.38 along c and 2.53 along b, with a root mean square of 3.19. On their own k-mesh, these sums have 0.81 states per eV and atom at the Fermi level.", "The resistivity times λ is 16.5 × 10⁻¹⁶ Ω m² along a, 20.9 along c and 25.5 along b, with a harmonic mean of 20.3."]}, "run_times": {"this_property": ["Our DFT code, r²SCAN single point with band energies (8 atoms, 192 k-points, bands at 66 k-points): 25 s on 4 vCPUs (AMD EPYC).", "Our DFT code, r²SCAN single point with band energies, 6 runs (8 atoms, 192 k-points): from 12 s (bands at 192 k-points) to 34 s (bands at 1,122 k-points) on 16 vCPUs (AMD EPYC), summing to 2.0 min.", "BoltzTraP2, band interpolation and Boltzmann transport, 4 runs (8 atoms, 7 bands): from 3 s (66 irreducible k-points) to 12 s (1,122 irreducible k-points) on 4 vCPUs (AMD EPYC), summing to 24 s.", "Together these used 35 vCPU-minutes."]}}